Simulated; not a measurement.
{"formula": "ZrTi2Ga2", "space_group": "P4/mbm", "property": "magnetic ordering temperature, exchange couplings and magnons", "method": {"name": "r²SCAN linear response, with a classical Monte Carlo", "program": "The DFT code and UppASD 6.0.2"}, "notes": ["The spins are turned slightly, with all the electrons free to relax, and the energy is mapped on E = −Σ J e·e over pairs of unit vectors, so a positive J favours parallel spins.", "The model leaves out anisotropy, which can hold a collinear order against a small gain.", "The Curie–Weiss temperature is much rougher than an ordering temperature, and can have the wrong sign where couplings compete.", "A coupling's neighbours are the number of such pairs that an atom of its first site has, on average.", "The remaining notes are on the crystal's structure and ground state.", "r²SCAN can give a metal moments that are too large, or that the real one lacks, and can choose the wrong order."], "caution": "Some of these results are doubtful; see the notes after them.", "values": {"neel_temperature_K": null, "mean_field_temperature_K": null, "curie_weiss_temperature_K": -184, "model_keeps_the_order": false, "magnon_bandwidth_meV": null, "mean_spins_with_what_they_induce_μB": {"Ti": 1.18}, "chief_couplings": [{"pair": "Ti–Ti", "distance_Å": 3.26, "neighbours": 2, "spins": "opposed", "J_meV": -20.7}, {"pair": "Ti–Ti", "distance_Å": 3.65, "neighbours": 1, "spins": "parallel", "J_meV": -2.3}, {"pair": "Ti–Ti", "distance_Å": 3.81, "neighbours": 4, "spins": "opposed", "J_meV": -13.5}, {"pair": "Ti–Ti", "distance_Å": 4.9, "neighbours": 2, "spins": "opposed", "J_meV": 11.5}, {"pair": "Ti–Ti", "distance_Å": 5.02, "neighbours": 8, "spins": "parallel", "J_meV": 7.4}, {"pair": "Ti–Ti", "distance_Å": 6.3, "neighbours": 4, "spins": "opposed", "J_meV": -1.5}]}, "structure": {"cell": {"a": 7.316, "c": 3.263}, "sites": [["Zr", "2a", 0, 0, 0], ["Ti", "4h", 0.1765, 0.6765, 0.5], ["Ga", "4g", 0.3778, 0.8778, 0]], "relaxed_in": "r²SCAN", "starting_structure": "a calculated one from the Alexandria database"}, "ground_state": {"method": "r²SCAN", "program": "dft", "energy_above_hull_meV_per_atom": 81, "magnetic_order": "antiferromagnetic"}, "notes_on_the_results": {"notes": ["The state that began with all its spins parallel has lost its moments, and lies 24 meV per spin above this order in r²SCAN, which is far less than parallel spins do in the model. So its spins don't follow the model, and none of these values can be relied on.", "In this calculation it is a metal.", "All of one atom's couplings add up to: Ti +120 meV. In such a sum each counts as positive where it favours this order. The model fades them out between 12 and 24 Å, and each sum is of the faded ones, though the chief couplings are given whole. In the model, parallel spins lie 84 meV per spin above this order, with the structure held.", "Cooled in UppASD, the model ends in a spiral or canted state, 1.2 meV per spin below this order. That gain is 2.0% of the cooled state's energy. In that state the Ti–Ti pairs at 4.90 Å that are opposed in this order have a mean cosine of −0.46, and the Ti–Ti pairs at 5.02 Å that are parallel in this order have a mean cosine of +0.85.", "In a classical Monte Carlo (UppASD) the cooled state orders at 259 K, against 475 K in mean field. Since that state isn't the collinear order that was calculated, neither of its temperatures is given as a value. Couplings from small turns may not hold so far from the calculated order, so they suggest only that turning some spins would lower it. Moments this small change their size as they turn, which the model leaves out, so the temperatures may be wrong by a factor of two or more.", "The response is on a k-mesh of 250 points, with a smearing of 0.1 eV.", "A metal's distant couplings converge slowly. In our test on 142 metals of up to 16 atoms, by the force theorem, a k-mesh 1.5 times as fine, with the couplings faded out by 36 Å, changed the mean-field temperature by a median 1%. It changed those stiffnesses and magnon speeds that we would give as values by a median 3%, and one in ten by over 14%, and it reversed the order's stability against small turns in 9 of the metals."]}, "run_times": {"this_property": ["r²SCAN single point (20 atoms, 48 k-points, spin-polarised, light settings): 30 s on 4 vCPUs (AMD EPYC).", "r²SCAN single point with exchange couplings (20 atoms, 250 k-points, spin-polarised): 14 min on 16 vCPUs (Intel Xeon).", "UppASD, classical Heisenberg Monte Carlo temperature scan with the model's ground state (8 spins and 5,384 couplings per cell, supercells of some thousands of spins): 9.8 min on 4 vCPUs (AMD EPYC).", "Together these used 4.4 vCPU-hours."]}}